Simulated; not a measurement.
{"material": "amorphous Zn₅₉In₄₁ oxide", "family": "amorphous oxide semiconductors", "design": {"base": "In", "second": "Zn", "second_percent": 59, "third": null, "third_percent": 0, "fourth": null, "fourth_percent": 0}, "nominal_atomic_percent": {"In": 18.59, "O": 54.65, "Zn": 26.76}, "method": "One cell of this glass, which learned potentials quenched from the melt and DFT then relaxed. One cell's values scatter about the glass's. Springs kept the hot anions from pairing. So fast a quench leaves more disorder than a real glass has, and the composition may really crystallise or unmix. VASP then calculated the cells in r²SCAN+rVV10 at one k-point, without spin. A cell counts as relaxed if no force is over 0.15 eV/Å. A learned potential proposes how the ions follow a strain or a field, and directions in which it slides are pinned. That can leave one cell's modulus a fifth too high. The moduli are Voigt's averages, an upper bound. Neighbours are counted within 1.32 times the cation's usual distance to its three nearest anions, and their means are over the cations. The mean bond length averages each kind of bond's median. The formation energy is from the elements' crystals and molecules, whose runs had their own cutoff and k-meshes, with no correction. The electrons' responses are plain r²SCAN's. The spectrum is of independent electrons on a finer mesh, with the empty bands raised by HSE06's shift. Tauc's line is fitted where α is 30,000 to 200,000 per cm, and no gap is given where it ends well below the cells' lowest transitions. The index is at 633 nm, from ε∞ in a finite field, with that spectrum's dispersion.", "check_against_measurements": {"summary": "Against measurements on dense films and bulk glasses of oxides and oxynitrides, this method's mean error, and its root-mean-square error in a change, were: density 1% low and 5% (45 cases); Young's modulus 18% low and 21% (29 cases); index 1% high and 3% (34 cases); dielectric constant κ 3% low and 37% (76 cases); Tauc gap 13% low and 23% (31 cases, and 1 with no value). Over amorphous materials of all sorts, they were 1% high and 2% for 50 bond lengths, and 1% high and 13% for 53 coordination numbers. No formation energy or thermal conductivity was compared.", "properties": {"density": {"bar": "met", "least_change_taken_as_resolved": "12%"}, "Young's modulus": {"bar": "missed, with an error in a change of 21% (23% among films), against a bar of 11% and 64% for predicting no change", "least_change_taken_as_resolved": "26%"}, "refractive index": {"bar": "missed, with an error in a change of 4.1% among films, against a bar of 3.5% and 19% for predicting no change", "least_change_taken_as_resolved": "7%"}, "dielectric constant κ": {"bar": "missed, with an error in a change of 37% (45% among films), against a bar of 15% and 90% for predicting no change", "least_change_taken_as_resolved": "57%"}, "mean bond length": {"bar": "missed, with an error in a change of 2.7% among films, against a bar of 2% and 22% for predicting no change", "least_change_taken_as_resolved": "4%"}, "mean coordination number": {"bar": "missed, with an error in a change of 13% (15% among films), against a bar of 10% and 69% for predicting no change", "least_change_taken_as_resolved": "17%"}}}, "atoms_in_the_cell": {"In": 18, "O": 53, "Zn": 26}, "density_g_per_cm3": 6.119, "youngs_modulus_gpa": 97.915, "mean_coordination": 4.705, "mean_bond_length_angstrom": 2.066, "formation_energy_ev_per_atom": -1.629, "bulk_modulus_gpa": 109.743, "shear_modulus_gpa": 36.23, "failures": [], "structure_from_the_learned_potential": {"cubic_cell_side_angstrom": 10.807, "positions_angstrom": {"In": [[6.471, 6.008, 0.884], [8.49, 6.695, 9.242], [2.627, 2.29, 4.321], [0.68, 4.488, 10.348], [2.134, 10.549, 1.415], [8.06, 1.376, 7.234], [10.539, 1.647, 2.096], [3.215, 6.614, 0.212], [0.127, 1.357, 9.617], [1.55, 4.858, 5.762], [0.424, 4.714, 2.776], [1.264, 7.624, 3.387], [7.54, 8.971, 6.407], [0.124, 7.972, 0.298], [6.659, 8.036, 3.466], [4.882, 10.766, 6.754], [3.297, 3.322, 1.217], [3.918, 7.757, 5.729]], "O": [[4.737, 6.947, 3.947], [1.927, 1.764, 2.241], [9.126, 1.983, 3.601], [6.573, 10.691, 0.212], [2.209, 8.157, 1.369], [3.503, 0.646, 5.173], [6.077, 1.203, 3.329], [6.749, 4.335, 4.81], [4.057, 10.337, 2.12], [5.28, 6.756, 7.025], [10.124, 3.325, 9.197], [2.054, 5.727, 3.873], [3.079, 3.454, 6.109], [7.876, 5.28, 7.729], [9.047, 7.998, 7.579], [1.764, 2.671, 10.231], [3.166, 9.44, 7.025], [1.945, 4.932, 1.216], [9.191, 2.849, 6.258], [0.485, 0.186, 4.838], [8.193, 9.689, 2.837], [0.887, 8.472, 9.079], [1.924, 0.004, 10.125], [10.715, 6.791, 2.013], [10.349, 8.042, 4.508], [4.444, 1.151, 8.417], [9.408, 1.192, 0.353], [4.112, 3.388, 3.272], [5.513, 7.98, 1.62], [7.717, 7.27, 5.231], [4.049, 8.293, 9.846], [5.611, 9.319, 5.052], [10.796, 5.587, 6.978], [4.863, 4.148, 8.522], [6.654, 7.316, 9.983], [0.163, 10.211, 2.002], [4.572, 1.992, 0.29], [9.889, 0.411, 8.12], [0.81, 3.258, 4.447], [2.324, 5.707, 9.379], [6.001, 1.762, 6.258], [10.287, 3.615, 1.272], [7.411, 2.275, 9.023], [10.4, 6.242, 9.908], [9.818, 5.242, 4.301], [2.536, 6.486, 6.74], [7.642, 4.716, 10.536], [9.199, 8.873, 10.435], [2.702, 8.808, 4.249], [8.282, 10.754, 5.693], [4.535, 5.292, 1.193], [7.593, 6.461, 2.484], [6.267, 9.648, 7.903]], "Zn": [[9.213, 6.792, 3.285], [9.525, 4.207, 7.584], [7.8, 0.538, 3.883], [8.56, 3.791, 4.518], [3.165, 1.536, 9.698], [9.958, 9.389, 8.614], [10.045, 9.84, 3.804], [8.715, 3.084, 10.653], [3.921, 8.375, 2.621], [9.659, 6.837, 5.95], [1.993, 10.172, 5.584], [4.069, 5.307, 3.334], [1.04, 6.741, 8.219], [8.468, 10.227, 0.83], [5.782, 2.771, 4.458], [10.399, 1.781, 5.236], [6.72, 5.724, 6.116], [6.692, 4.158, 8.9], [5.983, 1.185, 9.661], [5.73, 8.993, 0.026], [3.767, 5.527, 7.928], [4.742, 10.673, 3.917], [5.491, 7.922, 8.517], [4.568, 2.822, 7.192], [2.615, 9.327, 8.937], [5.495, 0.855, 1.537]]}}, "structure_relaxed_by_dft": {"cubic_cell_side_angstrom": 10.779, "positions_angstrom": {"In": [[6.459, 5.985, 0.884], [8.484, 6.706, 9.235], [2.604, 2.276, 4.311], [0.687, 4.486, 10.316], [2.129, 10.493, 1.417], [8.039, 1.358, 7.215], [10.516, 1.632, 2.106], [3.217, 6.593, 0.198], [0.142, 1.357, 9.597], [1.526, 4.856, 5.737], [0.407, 4.73, 2.758], [1.254, 7.628, 3.383], [7.521, 8.941, 6.388], [0.116, 7.986, 0.331], [6.63, 8.01, 3.45], [4.862, 10.73, 6.739], [3.28, 3.311, 1.207], [3.896, 7.743, 5.699]], "O": [[4.726, 6.928, 3.931], [1.913, 1.723, 2.238], [9.084, 1.971, 3.586], [6.57, 10.666, 0.188], [2.219, 8.118, 1.365], [3.493, 0.646, 5.163], [6.045, 1.204, 3.313], [6.723, 4.314, 4.795], [4.059, 10.3, 2.088], [5.263, 6.737, 6.973], [10.115, 3.306, 9.18], [2.051, 5.729, 3.862], [3.046, 3.443, 6.108], [7.869, 5.298, 7.706], [9.03, 7.982, 7.555], [1.789, 2.679, 10.233], [3.144, 9.415, 7.003], [1.938, 4.938, 1.219], [9.151, 2.841, 6.243], [0.491, 0.211, 4.783], [8.154, 9.647, 2.839], [0.882, 8.461, 9.087], [1.902, 0.012, 10.105], [10.663, 6.792, 2.034], [10.355, 8.043, 4.559], [4.431, 1.15, 8.383], [9.404, 1.166, 0.365], [4.078, 3.373, 3.263], [5.518, 7.951, 1.602], [7.706, 7.253, 5.198], [4.043, 8.272, 9.819], [5.594, 9.295, 5.042], [0.001, 5.56, 6.995], [4.863, 4.152, 8.49], [6.625, 7.284, 9.947], [0.164, 10.073, 1.982], [4.574, 1.992, 0.283], [9.872, 0.424, 8.095], [0.796, 3.254, 4.409], [2.326, 5.69, 9.341], [5.999, 1.739, 6.237], [10.263, 3.597, 1.273], [7.409, 2.278, 8.988], [10.382, 6.237, 9.921], [9.807, 5.24, 4.326], [2.512, 6.491, 6.703], [7.63, 4.695, 10.52], [9.139, 8.812, 10.394], [2.702, 8.81, 4.222], [8.297, 10.71, 5.668], [4.522, 5.265, 1.189], [7.579, 6.429, 2.489], [6.253, 9.619, 7.886]], "Zn": [[9.175, 6.807, 3.334], [9.5, 4.188, 7.578], [7.75, 0.537, 3.879], [8.543, 3.784, 4.505], [3.163, 1.517, 9.675], [9.937, 9.375, 8.586], [9.981, 9.811, 3.822], [8.699, 3.071, 10.647], [3.914, 8.337, 2.594], [9.636, 6.805, 5.965], [1.972, 10.146, 5.562], [4.043, 5.298, 3.303], [1.039, 6.742, 8.207], [8.442, 10.188, 0.818], [5.735, 2.767, 4.438], [10.362, 1.786, 5.224], [6.706, 5.703, 6.092], [6.695, 4.161, 8.867], [5.971, 1.208, 9.629], [5.724, 8.975, 0.011], [3.746, 5.512, 7.877], [4.708, 10.638, 3.891], [5.466, 7.874, 8.48], [4.57, 2.826, 7.159], [2.61, 9.309, 8.912], [5.499, 0.848, 1.518]]}}, "run_times": ["melt and quench on the learned potential PET-MAD-S 1.6 (with VASP's single points, to correct its pressure), 6 runs (97 atoms): 2,494 to 6,010 s each on 16 vCPUs (AMD EPYC).", "r²SCAN+rVV10 relaxation in VASP, 6 runs (97 atoms): 1,495 to 5,202 s each on 16 vCPUs (AMD EPYC).", "r²SCAN response to a field in VASP, 4 runs (97 atoms): 2,627 to 3,800 s each on 16 vCPUs (AMD EPYC).", "r²SCAN response to a field in VASP (again, by damped steps, as the Born charges had missed their sum rule) (97 atoms): 6,763 s on 16 vCPUs (AMD EPYC).", "r²SCAN+rVV10 force constants in VASP, 4 runs (97 atoms): 1,384 to 1,816 s each on 16 vCPUs (AMD EPYC, Intel Xeon).", "r²SCAN+rVV10 elastic constants in VASP, 6 runs (97 atoms): 2,250 to 4,352 s each on 16 vCPUs (AMD EPYC, Intel Xeon).", "HSE06 levels in VASP, 4 runs (97 atoms): 227 to 464 s each on 16 vCPUs (AMD EPYC, Intel Xeon).", "r²SCAN optical spectrum in VASP, 4 runs (97 atoms): 1,301 to 2,411 s each on 16 vCPUs (AMD EPYC, Intel Xeon)."]}